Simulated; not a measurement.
{"formula": "SrZrO3", "space_group": "I4/mcm", "property": "doping limits", "method": {"name": "r²SCAN supercells of the charged native defects, at one k-point, corrected for their size, and set against HSE06's band edges", "program": "VASP 6.6.1, with our DFT code for the band edges and the permittivity, and pydefect 0.10.1 for the correction", "known_error": "Where two crystals' limits differed by 0.75 eV or more, the one with the lower value had reached the higher measured carrier density in 26 of 26 p-type pairs, mostly against three oxides, and 36 of 47 n-type ones, and in wide gaps the limits can be too hopeful by 0.7 eV or more."}, "notes": ["The limits are from vacancies of Sr, Zr and O; interstitial Sr, Zr and O; the antisites O on Sr, O on Zr, Sr on O, Zr on O, Zr on Sr and Sr on Zr. Net charges are in brackets, with any spin. With its electrons paired, each is taken at its usual charges, or, if it has none, at growing charges of both signs, up to one that is too great for it, and beyond 4 only as far as its ions' full charges lead. Unpaired electrons are tried where one of those states has a level for them. A listed state needn't be the defect's stable one anywhere in the gap, and at a high charge may include carriers that the host traps beside it. The supercell has 60 atoms, and its images lie 10.0 Å apart. There, at one mean-value k-point, away from Γ, VASP relaxed 83 defect structures with PBEsol, and then, with r²SCAN, each defect's best at each charge that it held. A relaxation stops, often at its first step in the second functional, once it is predicted to gain under 4 meV more in the first or 8 meV in the second, and that gain is counted. One that runs out of steps may have up to 50 meV left. The size correction (after Kumagai and Oba) uses a static permittivity of 30 to 52 by axis.", "A limit is the Fermi level at which the first of these native defects costs nothing, and says nothing of whether a dopant dissolves or is shallow.", "Aligned by the mean electrostatic potential, HSE06's valence-band top lies 0.71 eV below r²SCAN's, and its conduction-band bottom 0.29 eV above r²SCAN's, whose gap is 4.22 eV with the supercell's settings. HSE06 can make a gap this wide too narrow, and both limits too hopeful. In our tests the limits were up to 0.7 eV too hopeful in main-group oxides and nitrides, and the gaps fell shortest in salts, while those of titanates and a tantalate were about right. The chemical potentials are bounded by the crystal's competing phases, calculated in our DFT code with r²SCAN at 0 K, and by O₂ at 1000 K and 1 bar, with free energies from CODATA and the NIST-JANAF tables. Any lower form of its own formula is ignored.", "The remaining notes are on the crystal's structure and ground state.", "A real form can lie above another if it is made at high pressure or temperature. DFT can also misrank two forms, as r²SCAN puts rutile above anatase, and hcp Co above bcc.", "The gap in r²SCAN is typically 20 to 30% too narrow, by our tests."], "caution": "Some of these results are doubtful; see the notes after them.", "values": {"host_band_gap_eV": 5.22, "p_type_limit_above_valence_band_eV": 1.07, "n_type_limit_below_conduction_band_eV": null, "growth_for_these_limits": "the best for each doping"}, "structure": {"cell": {"a": 5.771, "c": 8.358}, "sites": [["Sr", "4b", 0, 0.5, 0.25], ["Zr", "4c", 0, 0, 0], ["O", "4a", 0, 0, 0.25], ["O", "8h", 0.192, 0.692, 0]], "relaxed_in": "r²SCAN", "starting_structure": "a calculated one from the Materials Project"}, "ground_state": {"method": "r²SCAN", "program": "our DFT code", "energy_above_hull_meV_per_atom": 10, "magnetic_order": "none"}, "notes_on_the_results": {"notes": ["The perfect crystal gains by a distortion that a defect or a carrier set off in another calculation, so it is probably unstable at 0 K, and these numbers are for the undistorted form.", "p-type limit: 1.07 eV, counted from the valence-band top into the gap. With the Fermi level there, the O vacancy (2+) costs nothing. This is in the growth that favours p-type doping most, with chemical potentials, counted from the elements at 0 K, of −4.91 eV for Sr, −9.70 eV for Zr and −1.10 eV for O, in equilibrium with O₂ gas at 1000 K and 1 bar and solid Sr₄Zr₃O₁₀ from the Materials Project.", "In that growth, with the Fermi level at the valence-band top, the formation energies, in the order in which the donors would pin it, are −2.13 eV for the O vacancy (2+), −1.37 eV for Zr on Sr (2+), −0.72 eV for Sr on O (4+), 0.98 eV for interstitial Sr (3+, spin 1/2), 1.59 eV for interstitial Sr (2+), 4.14 eV for Zr on O (4+), 3.18 eV for Sr on O (3+, spin 1/2), 1.55 eV for the O vacancy (+, spin 1/2), 4.76 eV for O on Zr (3+, spin 3/2), 7.90 eV for Zr on O (3+, spin 1/2), 5.77 eV for O on Zr (2+, spin 1), 7.60 eV for Sr on O (2+), 4.98 eV for O on Sr (+, spin 1/2), 11.82 eV for Zr on O (2+, spin 1), 6.77 eV for O on Zr (+, spin 1/2) and 16.45 eV for Zr on O (+, spin 1/2). For interstitial Zr (4+), interstitial Zr (3+), Zr on O (6+) and Zr on O (5+) there is only a rough estimate from PBEsol, by which each would pin the Fermi level later. Around the O vacancy (2+), its 2 nearest Zr (at first 2.09 Å away) move about 0.1 Å outwards.", "n-type limit: not settled, since the whole cell rearranged around the Zr vacancy (4−), which might pin first. The structures that did settle put it at −0.21 eV or more, counted from the conduction-band bottom into the gap. Only with the Fermi level at that value would the Sr vacancy (2−) cost nothing. This is with chemical potentials, counted from the elements at 0 K, of −0.09 eV for Sr, −0.05 eV for Zr and −5.92 eV for O, in equilibrium with solid Sr₄Zr₃O₁₀ from the Materials Project and solid Zr₃O from the Materials Project.", "In that growth, with the Fermi level at the conduction-band bottom, the formation energies, in the order in which the acceptors would pin it, are 0.43 eV for the Sr vacancy (2−), 0.53 eV for Sr on Zr (2−), 0.90 eV for interstitial O (2−), 1.81 eV for O on Sr (4−), 4.38 eV for O on Sr (3−, spin 1/2), 7.23 eV for Zr on O (4−), 6.17 eV for Zr on O (3−, spin 1/2), 9.01 eV for Sr on O (4−), 6.04 eV for Zr on O (2−, spin 1), 6.89 eV for O on Sr (2−), 3.80 eV for interstitial O (−, spin 1/2), 11.62 eV for O on Zr (3−, spin 1/2), 8.51 eV for Sr on O (2−), 5.57 eV for Sr on Zr (−, spin 1/2), 6.35 eV for Zr on O (−, spin 1/2), 7.74 eV for Sr on O (−, spin 1/2), 12.01 eV for O on Sr (−, spin 1/2) and 18.27 eV for O on Zr (−, spin 1/2). Where a defect costs more at a greater charge, by these energies it never takes that charge with the Fermi level in the gap. For the Zr vacancy (3−), O on Zr (2−), O on Zr (4−) and O on Zr (6−) there is only a rough estimate from PBEsol, by which each would pin the Fermi level later. Around the Sr vacancy (2−), its 8 nearest O (at first 2.61 to 2.89 Å away) move about 0.2 Å outwards.", "O on Sr (2+), O on Sr (4+), O on Sr (3+) and O on Zr (4+) are left out, since each doesn't hold that charge here, and takes electrons from the valence band or from distant atoms. Sr on O (3−) is left out, since it doesn't hold that charge here, and gives electrons to the conduction band or to distant atoms. Whether a defect holds a charge was tested only in PBEsol or r²SCAN, so a state that is left out might be held with the Fermi level between r²SCAN's band edge and HSE06's. A hole or an electron in a wide orbital that is made of a band's own states is taken to move with that band's edge from r²SCAN to HSE06. The formation energies above include that change, which is 0.71 eV for O on Sr (−, spin 1/2), 1.16 eV for Sr on O (2−), 1.16 eV for Sr on O (4−), 0.29 eV for Sr on O (−, spin 1/2), 0.71 eV for Sr on Zr (−, spin 1/2) and 0.58 eV for Zr on O (4−).", "The remaining notes are on the crystal's structure and ground state.", "The crystal lies 10 meV per atom above another structure of this formula, a measured one (COD 1528398) in space group Pnma."]}, "run_times": {"this_property": ["Our DFT code, r²SCAN single point (10 atoms, 75 k-points): 4 s on 4 vCPUs (AMD EPYC).", "Our DFT code, HSE06 single point with band energies (10 atoms, 75 k-points, bands at 3 k-points): 31 s on 16 vCPUs (AMD EPYC).", "Our DFT code, r²SCAN single point with band energies (10 atoms, 5×5×5 k-mesh, bands at 4 k-points): 5 s on 4 vCPUs (AMD EPYC).", "Our DFT code, r²SCAN DFPT Γ-point phonons, permittivity and Born charges with their ground state (10 atoms, 75 k-points, further k-points of its own for the field's response): 15 s on 16 vCPUs (AMD EPYC).", "pydefect, finite-size charge corrections, 131 runs: 1 to 3 s each on 4 vCPUs (AMD EPYC), summing to 4.4 min.", "Its runs, timed or not, include those on the perfect crystal, and any on an element, but not those behind its hull of competing phases."]}}